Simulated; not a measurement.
{"title": "A matched pair for the selective deposition of Ru: Ru(acac)₃, with SiMe₃(NMe₂) as the inhibitor, on Ru(0001) and on Si₃N₄", "precursor": "Ru(acac)₃ [tris(acetylacetonato)ruthenium]", "inhibitor": "SiMe₃(NMe₂) [(dimethylamino)trimethylsilane]", "co-reactant": "H₂ [hydrogen]", "series": ["Selective deposition: each precursor, after SiMe₃(NMe₂) [(dimethylamino)trimethylsilane], on two surfaces. The first is bare Ru(0001), and the second is amorphous Si₃N₄ with 4.3 NH₂ and 4.3 NH per nm²", "Selective deposition: Ru(acac)₃ [tris(acetylacetonato)ruthenium], after each inhibitor, on two surfaces. The first is bare Ru(0001), and the second is amorphous Si₃N₄ with 4.3 NH₂ and 4.3 NH per nm²"], "method": "Plane-wave PAW DFT, on periodic slabs. Learned potentials quenched any glass and proposed the poses and paths, and r²SCAN+rVV10 refined the lowest, so it gives the structures, bond lengths and charges. The other functionals' energies are single points on those structures, with hybrids only where the slab has a gap. A lower pose or path may exist, and only a few sorts of first reaction were searched. On a layer those were up to three sorts at what is left of the surface, and one attack on the inhibitor.", "known_errors": "Such calculations failed our test of whether they predict a measured selectivity. A kinetic rule, which we fixed beforehand, turned their energies into a call of growth on one surface, on the other, or with no selectivity. It was right for 22 of 50 published cases (44%), where always saying “no selectivity” is right for 25. Of the 25 selective cases it got 6 and had 3 backwards, and it called 9 of the other 25 selective. Where all the functionals agreed it was right for 19 of 38. On 24 further cases it got 11, as does that same guess. This tests the slabs, the energies and that rule together, and says nothing of any one energy's accuracy. The simpler comparisons of rates that are given here weren't tested themselves, and neither they nor the methods' agreement should be read as a forecast of whether or where a film grows. Each surface is one small, ideal patch, which is taken to stay as it is. A rate is that of the most reactive site that was found, however scarce, so a face with few such sites can seem as reactive as one with many. Steps, grain boundaries, dirt, later reactions, the precursor's decomposition in the gas and the growth of nuclei are left out, so a ratio of first steps' rates isn't a film's selectivity. This method's transition states missed our check against measurements: r²SCAN+rVV10 put 18 of 19, mostly of small molecules on silicon and metals, lower against the gas than experiments do, and was off by 0.38 eV on average (76% of their mean size, or 3.7 decades in a rate at 250 °C), and rev-vdW-DF2 by 0.30 eV (59%). A second check judged r²SCAN+rVV10's mean errors by pass marks that we fixed beforehand. Its measurements are mostly of small molecules, and its desorptions mostly of weakly bound ones, near 200 K. The 55 free-energy barriers to desorption from metals were 22% off, mostly too high, which passes, but is no better than guessing one value for all (rev-vdW-DF2 was 30% off, mostly too low, and misses). Without Au and Ag r²SCAN+rVV10's error is 32%, which would miss. The 31 on bare oxides and graphite were 18% off, which passes (rev-vdW-DF2 was 29% off, and misses). The 20 prefactors of desorption were 1.5 decades off, mostly too high, which only just passes, but is no better than guessing one value for all. The 16 free-energy barriers to a first reaction on metals were 26% off, mostly too low, which misses (rev-vdW-DF2 was 26% off, mostly too low, and misses). The 14 free-energy barriers to a layer's decomposition on metals were 51% off, mostly too high, which misses, and is no better than guessing one value for all (rev-vdW-DF2 was 50% off, and misses). The worst was four times too high, in a perfect layer that left its fragments no free site, and 3 more layers gave no value. The 10 chances that a precursor reacts at a collision were 4.2 decades off, too high in 8, which misses, and is no better than guessing one value for all (rev-vdW-DF2 was 4.0 decades off, too high in 8, and misses). About half of those references are our estimates from the dose that saturates a face, whereas the calculation is for its best site. The 12 chances that H₂ or CH₄ reacts at a collision with a metal were 1.6 decades off, too high in 12, which passes (rev-vdW-DF2 was 1.0 decades off, too high in 10, and passes). The 43 full layers' densities were 27% off, which misses. On metals the outcome was right for 42 of 43 molecules that react on heating, and 18 of 27 that leave whole, which misses. Another 5 of its slowest cases hadn't ended. No rate was checked for a precursor of Mo, Ru or Hf, on a native oxide, or for any precursor on a layer. The Si₃N₄ slab isn't in its lowest form. The values here count from the slab as it was prepared, unless they say otherwise.", "definitions": "Energies are electronic ones, in eV, with no zero-point term. A binding energy, a top and a reaction energy count from the surface and the molecule apart, and are negative where they lie lower. A reaction's top is its highest saddle, or what stands in for one, and its products may lie higher still. Its barrier is that top above the whole molecule's bound state, as it's given. No barrier was searched between that state and the gas or a path's start, so the desorption barrier is taken as the binding's size. A reaction's values are those of the site where its path was followed, and its product may lie lower at another. A table of the fastest reaction's rates takes each method's own fastest at each temperature. But on a layer each reaction's way in from the gas was followed too, and gives the top where it's the harder step. A layer's loss counts from the intact layer, with any co-reactant apart. It's that of one of the better-held molecules, so a weaker one may go sooner, and the last ones later. A method that has no value for it is given r²SCAN+rVV10's in the fates. Those and the uptakes are a freshly dosed layer's, before any co-reactant. A star marks what is bound to the surface, and ·H a molecule or ligand that has taken up a hydrogen.", "rates": {"about": "Rates are by transition-state theory, from each named method's energies on r²SCAN+rVV10's structures, with a value for each temperature. The spread is the range of the methods' logarithms. rev-vdW-DF2 and optB88-vdW are close kin, so their agreement shows little. Gases are ideal, with their translation, rigid rotation, symmetry number and spin. Calculated vibrations are r²SCAN+rVV10's harmonic ones, of the whole molecule and of the surface's light atoms that it engages. A small imaginary one counts as real, and any under 50 cm⁻¹ is raised to that. Estimated vibrations come from a rule of ours, which turns a gas's rigid motions into soft vibrations and is fitted to calculated ones, so their prefactors are only typical ones. On 919 calculated states, most of them outside that fit, it misses the free energy's thermal part by 12% on average (about 13-fold in a rate at 280 °C), and by far more with bulky ligands, so it's shifted to match a like calculated state where there is one. For a bulky precursor that is bonded or reacting on an insulator's layer, that shift instead comes from fits of ours to how tightly its structure is held, made on about 4,000 calculated states. With each face left out in turn, they miss those states' thermal part by 5% on average (about threefold in a rate at 250 °C). They're less sure in the most crowded states, and at a top that is no saddle. On a conductor's layer the same fits are used, and are less sure, since they were made on insulators. They're corrected there by half of their mean miss on the clean face, for that precursor or else for others. Every site is taken to cover 0.2 nm², to match the calculated one, to ignore its neighbours and to trap each molecule that strikes it while it's empty. Desorption follows from that by detailed balance. “At once” marks a constant over kT/h, about 10¹³ s⁻¹, where this theory fails and no spread is given. A reaction's rate is how fast an unreacted site is converted for good, if that were its only reaction. A product can fall back until its by-product leaves, or until a further step uses it up, which is assumed to take a second. Only the time that a site spends unreacted is counted, so a rate can exceed that step's. A layer's group that leaves as a molecule counts as lost only once it's in the gas. An H atom that splits off an arriving molecule on a metal is assumed not to return. The rate includes the wait for a molecule, so it can't exceed the collisions, and methods that all reach that limit may still differ on the barrier. Tunnelling, other conformers and a weakly bound molecule's free gliding are left out, so the spread isn't the whole error. These are single steps on an ideal face, and not rates of growth.", "celsius": [150, 250, 350], "pressures_Pa": {"precursor": 10, "inhibitor": 100, "co-reactant": 100}}, "surfaces": {"Ru(0001)": {"is": "bare Ru(0001)", "work_function_eV": {"r²SCAN+rVV10": 5.14}}, "Si₃N₄": {"is": "amorphous Si₃N₄ with 4.3 NH₂ and 4.3 NH per nm²", "note": "This is one patch of 1.2 nm² of one glass, whose sites differ from each other and from other patches'. Its top has tetrahedra that share an edge, which may be unusually reactive.", "slab's_band_edges_from_the_vacuum_eV": {"r²SCAN+rVV10": {"highest_filled": -4.53, "lowest_empty": -0.76}, "HSE06-D3(BJ)": {"highest_filled": -5.15, "lowest_empty": -0.75}}}}, "precursor_on_the_clean_surfaces": {"Ru(0001)": {"cell": "1.57 nm², 100 atoms before the gas, 3×3 k-points and 540 eV", "doubts": ["Some of these results are doubtful; see the notes after them."], "whole_molecule": {"held_by": "3 bonds between its Ru and the face's Ru, 5 bonds between its O and the face's Ru and 4 bonds between its C and the face's Ru", "shortest_distances_Å": {"its Ru to the face's Ru": 2.56, "its O to the face's Ru": 2.08, "its C to the face's Ru": 2.2}, "its_most_stretched_bond": "Ru–O, by 118%", "bader_charge_of_the_bound_molecule_e": -1.38, "binding_energy_eV": {"r²SCAN+rVV10": -4.89, "rev-vdW-DF2": -4.02, "optB88-vdW": -3.92, "spread": "0.97 eV (20%)"}, "vibrations": "calculated", "desorption": {"log10_prefactor_per_second_at_250_C": 22.9, "log10_rate_constant_per_second": {"r²SCAN+rVV10": [-36.3, -24.9, -17.3], "rev-vdW-DF2": [-26.0, -16.6, -10.3], "optB88-vdW": [-24.7, -15.5, -9.4], "spread": [11.6, 9.4, 7.9]}}}, "fastest_reaction_by_r²SCAN+rVV10_at_250_C": {"equation": "Ru(acac)₃ → C₁₅H₂₀O₆Ru* + H*, by C–H scission", "doubts": ["Some of these results are doubtful; see the notes after them."], "sort": "scission of one of its C–H bonds", "lengths_at_its_top_Å": {"C–H, parting": 1.4}, "bader_charge_of_the_gas's_atoms_at_its_end_e": -1.54, "vibrations": "calculated", "log10_prefactor_per_second_at_250_C": 12.4, "notes_on_the_results": {"doubts": ["By r²SCAN+rVV10 at 250 °C its H could return within a second, so its rate holds only if that H is carried off.", "Its reaction energy is that of a lower form of the product, to which no way was calculated."]}}, "other_reactions": [{"equation": "Ru(acac)₃ → Ru(acac)₂* + acac*", "doubts": ["Some of these results are doubtful; see the notes after them."], "notes_on_the_results": {"doubts": ["At 250 °C its product mostly falls back.", "Its saddle is that of one stage of the reaction, and wasn't joined to the reactants and the product, so a higher one may lie on the way.", "On its path the molecule comes near its periodic image, so the values include that contact."]}}], "notes_on_the_results": {"doubts": ["The bound molecule comes within 2.9 Å of its periodic image, so its energy includes that contact.", "The bound molecule has a bond far longer than in the gas (Ru–O, by 118%), so it's only loosely called whole. Its binding, and the barriers that count from it, are those of a molecule that has already opened or partly come apart."]}}, "Si₃N₄": {"cell": "2.33 nm², 210 atoms before the gas, 1×1 k-points and 540 eV", "doubts": ["Some of these results are doubtful; see the notes after them."], "whole_molecule": {"held_by": "1 hydrogen bond between its O and the face's H", "shortest_distances_Å": {"its O to the face's H": 2.14}, "bader_charge_of_the_bound_molecule_e": -0.03, "binding_energy_eV": {"r²SCAN+rVV10": -1.18, "rev-vdW-DF2": -0.99, "optB88-vdW": -1.36, "HSE06-D3(BJ)": -1.31, "spread": "0.37 eV (31%)"}, "vibrations": "calculated", "desorption": {"log10_prefactor_per_second_at_250_C": 20.3, "log10_rate_constant_per_second": {"r²SCAN+rVV10": [7.5, 10.0, 11.6], "rev-vdW-DF2": [9.8, 11.8, "at once"], "optB88-vdW": [5.4, 8.3, 10.2], "HSE06-D3(BJ)": [5.9, 8.7, 10.5], "spread": [4.4, 3.5, null]}}}, "fastest_reaction_by_r²SCAN+rVV10_at_250_C": {"equation": "N–H* + Ru(acac)₃ → N–Ru(acac)₂* + Hacac", "sort": "exchange of its acac with the face's N–H", "lengths_at_its_top_Å": {"N–H, parting": 1.03, "H–O, forming": 1.74, "Ru–N, forming": 2.65}, "reaction_energy_with_the_by_product_in_the_gas_eV": {"r²SCAN+rVV10": 0.85, "rev-vdW-DF2": 0.79, "optB88-vdW": 0.59, "HSE06-D3(BJ)": 0.57, "spread": "0.28 eV (33%)"}, "the_same_with_the_product_settled_to_a_lower_form_which_the_rates_do_not_use_eV": {"r²SCAN+rVV10": 0.0, "rev-vdW-DF2": -0.03, "optB88-vdW": -0.18, "HSE06-D3(BJ)": -0.25, "spread": "0.25 eV"}, "desorption_barrier_of_the_by_product_eV": {"r²SCAN+rVV10": 1.43, "rev-vdW-DF2": 1.29, "optB88-vdW": 1.54, "HSE06-D3(BJ)": 1.27, "spread": "0.27 eV (19%)"}, "vibrations": "calculated", "log10_prefactor_per_second_at_250_C": 12.7}, "notes_on_the_results": {"doubts": ["D3's coefficients for Ru switch near these structures, by a step of about 0.13 eV for each such atom, so HSE06-D3(BJ)'s values are less sure."]}}}, "inhibitor_on_the_clean_surfaces": {"Ru(0001)": {"cell": "1.01 nm², 64 atoms before the gas, 3×3 k-points and 510 eV", "whole_molecule": {"held_by": "1 bond between its N and the face's Ru", "shortest_distances_Å": {"its N to the face's Ru": 2.35}, "its_most_stretched_bond": "Si–N, by 5%", "bader_charge_of_the_bound_molecule_e": 0.03, "binding_energy_eV": {"r²SCAN+rVV10": -1.45, "rev-vdW-DF2": -1.1, "optB88-vdW": -1.15, "spread": "0.35 eV (24%)"}, "vibrations": "calculated", "desorption": {"log10_prefactor_per_second_at_250_C": 18.7, "log10_rate_constant_per_second": {"r²SCAN+rVV10": [1.7, 5.0, 7.2], "rev-vdW-DF2": [5.9, 8.4, 10.0], "optB88-vdW": [5.3, 7.9, 9.6], "spread": [4.2, 3.4, 2.8]}}}, "fastest_reaction_by_r²SCAN+rVV10_at_250_C": {"equation": "SiMe₃(NMe₂) → C₅H₁₄NSi* + H*, by C–H scission", "doubts": ["Some of these results are doubtful; see the notes after them."], "sort": "scission of one of its C–H bonds", "lengths_at_its_top_Å": {"C–H, parting": 1.45}, "bader_charge_of_the_gas's_atoms_at_its_end_e": -0.6, "barrier_eV": {"r²SCAN+rVV10": 0.3, "rev-vdW-DF2": 0.34, "optB88-vdW": 0.47, "spread": "0.17 eV (57%)"}, "top_eV": {"r²SCAN+rVV10": -1.16, "rev-vdW-DF2": -0.77, "optB88-vdW": -0.69, "spread": "0.47 eV (41%)"}, "reaction_energy_eV": {"r²SCAN+rVV10": -2.25, "rev-vdW-DF2": -1.81, "optB88-vdW": -1.68, "spread": "0.57 eV (25%)"}, "vibrations": "calculated", "log10_prefactor_per_second_at_250_C": 12.0, "notes_on_the_results": {"doubts": ["Its reaction energy is that of a lower form of the product, to which no way was calculated."]}}, "log10_rate_of_the_fastest_reaction_per_site_per_second": {"r²SCAN+rVV10": [5.4, 5.3, 5.3], "rev-vdW-DF2": [5.4, 5.3, 5.1], "optB88-vdW": [5.4, 5.2, 4.7], "spread": [0.0, 0.1, 0.6]}, "other_reactions": [{"equation": "SiMe₃(NMe₂) → SiMe₃* + NMe₂*", "doubts": ["Some of these results are doubtful; see the notes after them."], "r²SCAN+rVV10": {"reaction_energy_eV": -2.14}, "notes_on_the_results": {"doubts": ["No path was found.", "On its path the molecule comes near its periodic image, so the values include that contact.", "Its reaction energy is that of a lower form of the product, to which no way was calculated."]}}]}, "Si₃N₄": {"cell": "1.16 nm², 105 atoms before the gas, 1×1 k-points and 510 eV", "whole_molecule": {"held_by": "1 hydrogen bond between its N and the face's H", "shortest_distances_Å": {"its N to the face's H": 2.12}, "bader_charge_of_the_bound_molecule_e": 0.01, "binding_energy_eV": {"r²SCAN+rVV10": -0.71, "rev-vdW-DF2": -0.63, "optB88-vdW": -0.85, "HSE06-D3(BJ)": -0.76, "ωB97M-V": -0.79, "spread": "0.22 eV (31%)"}, "vibrations": "calculated", "desorption": {"log10_prefactor_per_second_at_250_C": 17.7, "log10_rate_constant_per_second": {"r²SCAN+rVV10": [10.6, 12.0, 12.9], "rev-vdW-DF2": [11.5, 12.8, "at once"], "optB88-vdW": [9.0, 10.7, 11.8], "HSE06-D3(BJ)": [10.0, 11.5, 12.5], "ωB97M-V": [9.7, 11.3, 12.3], "spread": [2.5, 2.1, null]}}}, "fastest_reaction_by_r²SCAN+rVV10_at_250_C": {"equation": "N–H* + SiMe₃(NMe₂) → N–SiMe₃* + HNMe₂", "sort": "exchange of its NMe₂ with the face's N–H", "lengths_at_its_top_Å": {"N–H, parting": 1.58, "H–N, forming": 1.1, "Si–N, forming": 2.41}, "barrier_eV": {"r²SCAN+rVV10": 1.38, "rev-vdW-DF2": 1.32, "optB88-vdW": 1.37, "HSE06-D3(BJ)": 1.37, "ωB97M-V": 1.45, "spread": "0.13 eV (9%)"}, "top_eV": {"r²SCAN+rVV10": 0.67, "rev-vdW-DF2": 0.69, "optB88-vdW": 0.52, "HSE06-D3(BJ)": 0.61, "ωB97M-V": 0.66, "spread": "0.17 eV (25%)"}, "reaction_energy_with_the_by_product_in_the_gas_eV": {"r²SCAN+rVV10": -0.42, "rev-vdW-DF2": -0.34, "optB88-vdW": -0.43, "HSE06-D3(BJ)": -0.54, "ωB97M-V": -0.44, "spread": "0.20 eV (48%)"}, "desorption_barrier_of_the_by_product_eV": {"r²SCAN+rVV10": 0.5, "rev-vdW-DF2": 0.45, "optB88-vdW": 0.59, "HSE06-D3(BJ)": 0.53, "ωB97M-V": 0.55, "spread": "0.14 eV (28%)"}, "vibrations": "calculated", "log10_prefactor_per_second_at_250_C": 11.4}, "log10_rate_of_the_fastest_reaction_per_site_per_second": {"r²SCAN+rVV10": [-9.9, -8.2, -7.1], "rev-vdW-DF2": [-10.1, -8.4, -7.2], "optB88-vdW": [-8.0, -6.8, -5.9], "HSE06-D3(BJ)": [-9.2, -7.7, -6.6], "ωB97M-V": [-9.8, -8.1, -7.0], "spread": [2.1, 1.6, 1.3]}}}, "inhibitor_layers": {"Ru(0001)": {"form": "a layer of SiC₅H₁₄N from SiMe₃(NMe₂), held by C–Ru and N–Ru bonds (SiMe₃(NMe₂) → SiC₅H₁₄N* + ½ H₂)", "molecules_in_the_cell": 3, "molecules_per_nm2": 1.9, "height_Å": 5.4, "bonds_to_the_face": {"C–Ru": {"for_each_molecule": 3.0, "mean_Å": 2.33}, "N–Ru": {"for_each_molecule": 1.0, "mean_Å": 2.34}}, "share_of_the_face_hidden_from_above": 0.8, "widest_opening_from_above_Å": 1.8, "widest_opening_with_one_missing_Å": 7.6, "energy_of_adding_the_first_eV": {"r²SCAN+rVV10": -1.65, "rev-vdW-DF2": -1.35, "optB88-vdW": -1.29, "spread": "0.36 eV (22%)"}, "loss_by_heat": {"equation": "C₅H₁₄NSi* → CH₂* + C₄H₁₂NSi*", "doubts": ["Only the scission of one of each molecule's Si–C bonds was searched. Its other bonds may part far sooner.", "Some of these results are doubtful; see the notes after them."], "top_eV": {"r²SCAN+rVV10": 0.25, "rev-vdW-DF2": 0.23, "optB88-vdW": 0.3, "spread": "0.07 eV (28%)"}, "reaction_energy_eV": {"r²SCAN+rVV10": -0.73, "rev-vdW-DF2": -0.68, "optB88-vdW": -0.59, "spread": "0.14 eV (19%)"}, "vibrations": "calculated and estimated", "log10_rate_of_crossing_its_top_per_molecule_per_second": {"r²SCAN+rVV10": [10.1, 10.6, 11.0], "rev-vdW-DF2": [10.3, 10.8, 11.1], "optB88-vdW": [9.4, 10.1, 10.5], "spread": [0.9, 0.7, 0.6]}, "notes_on_the_results": {"doubts": ["By r²SCAN+rVV10 at 250 °C its product mostly falls back, so its rate of crossing is an upper limit on its decomposing by this path.", "Another proposed path, which might be lower, came to nothing in DFT.", "In C₅H₁₄NSi* → CH₂* + C₄H₁₂NSi* nothing was followed to the gas. Its products were reached by no joined path, and may still lie far above their lowest places. So the molecule may decompose nearly as fast as it crosses that top.", "Its reaction energy is that of a lower form of the product, to which no way was calculated."]}}, "loss_by_H₂": {"equation": "C₅H₁₄NSi* + H₂ → SiMe₃(NMe₂) + H*", "doubts": ["Some of these results are doubtful; see the notes after them."], "top_eV": {"r²SCAN+rVV10": -0.13, "rev-vdW-DF2": 0.01, "optB88-vdW": 0.06, "spread": "0.19 eV (146%)"}, "reaction_energy_with_the_by_product_in_the_gas_eV": {"r²SCAN+rVV10": 0.61, "rev-vdW-DF2": 0.45, "optB88-vdW": 0.54, "spread": "0.16 eV (26%)"}, "vibrations": "calculated", "log10_rate_per_molecule_per_second": {"r²SCAN+rVV10": [-1.6, 2.5, 4.5], "rev-vdW-DF2": [1.6, 3.6, 3.9], "optB88-vdW": [2.0, 3.4, 3.5], "spread": [3.6, 1.1, 1.0]}, "notes_on_the_results": {"doubts": ["Its path passes through a minimum at -1.14 eV in r²SCAN+rVV10, and its rate includes the wait there, with another state's vibrations standing in for that minimum's.", "This is of H₂'s binding. The face has rearranged under the bound molecule, in that 2 of its Ru–C and 1 of its Ru–H bonds parted. The binding includes that, and no barrier to it was searched for.", "This is of H₂'s binding. The bound molecule has a bond far longer than in the gas (H–H, by 31%), so it's only loosely called whole.", "The layer is crowded, in that its weakest molecule gains 0.4 eV less than a lone one in r²SCAN+rVV10. Any one molecule's loss can relieve that, so a fast loss may only thin the layer."]}}}, "Si₃N₄": {"no_layer": "No layer was built, since by r²SCAN+rVV10 the whole molecule leaves within a second even at 100 °C, and no reaction that was found would leave a lasting product within an hour at 1 kPa and up to 400 °C."}}, "precursor_on_a_full_layer": {"Ru(0001)": {"note": "These take the layer as given, though r²SCAN+rVV10 doesn't show it to stay at 150 or 250 or 350 °C.", "cell": "1.57 nm², with 163 atoms in the slab and its layer, 2×2 k-points and a cutoff of 540 eV", "whole_molecule": {"held_by": "no bond or hydrogen bond, going by distances", "shortest_distances_Å": {"its O to an inhibitor's H": 2.49}, "height_of_its_Ru_above_the_undisturbed_layer's_highest_heavy_atom_Å": 2.7, "bader_charge_of_the_bound_molecule_e": -0.22, "binding_energy_eV": {"r²SCAN+rVV10": -0.91, "rev-vdW-DF2": -0.84, "optB88-vdW": -1.21, "spread": "0.37 eV (41%)"}, "vibrations": "estimated", "desorption": {"log10_prefactor_per_second_at_250_C": 19.6, "log10_rate_constant_per_second": {"r²SCAN+rVV10": [10.1, 11.9, "at once"], "rev-vdW-DF2": [10.9, 12.6, "at once"], "optB88-vdW": [6.5, 9.0, 10.7], "spread": [4.4, 3.6, null]}}}, "fastest_reaction_by_r²SCAN+rVV10_at_250_C": {"equation": "Ru(acac)₃ → C₁₅H₂₀O₆Ru* + H*, by C–H scission", "doubts": ["Some of these results are doubtful; see the notes after them."], "sort": "scission of one of its C–H bonds", "lengths_at_its_top_Å": {"C–H, parting": 1.58}, "barrier_eV": {"r²SCAN+rVV10": 0.95, "rev-vdW-DF2": 1.13, "optB88-vdW": 1.08, "spread": "0.18 eV (19%)"}, "reaction_energy_eV": {"r²SCAN+rVV10": -0.9, "rev-vdW-DF2": -0.54, "optB88-vdW": -0.89, "spread": "0.36 eV (40%)"}, "vibrations": "estimated", "log10_prefactor_per_second_at_250_C": 10.1, "notes_on_the_results": {"doubts": ["By r²SCAN+rVV10 at 250 °C its H could return within a second, so its rate holds only if that H is carried off.", "Its saddle wasn't followed down to the reactants and the products.", "The search moved inhibitors by up to 2.8 Å across the face, and the energies include that. No barrier to those moves was calculated, so the layer may block more than this shows."]}}, "log10_rate_of_the_fastest_reaction_per_site_per_second": {"r²SCAN+rVV10": [-4.4, -4.7, -4.8], "rev-vdW-DF2": [-7.3, -7.0, -6.8], "optB88-vdW": [-2.4, -3.0, -3.4], "spread": [4.9, 4.0, 3.4]}}}, "precursor_on_a_layer_with_one_molecule_missing": {"Ru(0001)": {"note": "These take the layer as given, though r²SCAN+rVV10 doesn't show it to stay at 150 or 250 or 350 °C.", "cell": "1.57 nm², with 142 atoms in the slab and its layer, 2×2 k-points and a cutoff of 540 eV", "not_searched": ["No further reaction was searched, since in the learned potential the precursor reacts freely with the face itself."], "whole_molecule": {"held_by": "bonding of its Ru to the face's Ru, bonding of its O to the face's Ru and bonding of its C to the face's Ru", "shortest_distances_Å": {"its Ru to the face's Ru": 2.6, "its O to the face's Ru": 1.98}, "height_of_its_Ru_above_the_undisturbed_layer's_highest_heavy_atom_Å": -2.4, "bader_charge_of_the_bound_molecule_e": -1.45, "binding_energy_eV": {"r²SCAN+rVV10": -1.37, "rev-vdW-DF2": -0.74, "optB88-vdW": -1.12, "spread": "0.63 eV (46%)"}, "vibrations": "estimated", "desorption": {"log10_prefactor_per_second_at_250_C": 25.2, "log10_rate_constant_per_second": {"r²SCAN+rVV10": [9.3, 12.4, "at once"], "rev-vdW-DF2": ["at once", "at once", "at once"], "optB88-vdW": [12.3, "at once", "at once"]}}}, "fastest_reaction_by_r²SCAN+rVV10_at_250_C": {"equation": "Ru(acac)₃ → Ru(acac)₂* + acac*", "sort": "scission of its Ru–acac bond", "lengths_at_its_top_Å": {"Ru–O, parting": 2.39}, "reaction_energy_eV": {"r²SCAN+rVV10": -2.16, "rev-vdW-DF2": -1.66, "optB88-vdW": -2.13, "spread": "0.50 eV (23%)"}, "vibrations": "estimated", "log10_prefactor_per_second_at_250_C": 13.2}, "log10_rate_of_the_fastest_reaction_per_site_per_second": {"r²SCAN+rVV10": [2.4, 0.0, -3.0], "rev-vdW-DF2": [-4.6, -5.4, -7.1], "optB88-vdW": [0.8, -1.0, -3.3], "spread": [7.0, 5.4, 4.1]}}}, "comparison": {"about": "These are calculated steps on ideal slabs, and no forecast of whether or where a film grows, even where the methods agree. A rule that we built on such steps called 22 of 50 published cases of selective deposition rightly (44%), where always saying “no selectivity” gets 25. What follows comes from the same states as the rates above. The precursor's uptake is how often an empty site gains it for at least a second. Where the bound molecule stays that long, every collision is assumed to count, less any that a calculated saddle before that state turns back. Otherwise it's the collisions times the chance of its likeliest reaction that leaves its central atom there. It has a range where a product can fall back or carry that atom off, or where the whole molecule, if it ignored its neighbours, would fill most sites but leaves within a second, as the further step that uses that state up takes a second or no time. Where r²SCAN+rVV10 has a by-product leave within that second, its calculated exit is the further step, and gives no range. By our own criterion the inhibitor stays where a lone molecule takes the layer's form within 100 s at 100 Pa, and then can't return to the gas within a second. A form that loses an H to a metal, or an acidic one to a bare metallic nitride's N or a metal's adsorbed O (whose hop to the metal is assumed), stays instead unless it's over 0.2 eV uphill in free energy, with that H adsorbed or gone as H₂ at 0.1 Pa, and always where we lack the H's energy. The layer is then taken to be complete, unless heat removes one of its molecules, or takes one over the top of a scission on a metal (other than a β hydrogen's), within a second, which may only thin it, and the precursor then has no rate. Nor has it where a form that wouldn't last crosses such a top, or loses one of two fragments other than H, sooner than it returns to the gas. Otherwise, where no form stays the surface is taken to be clean, though a few molecules may still break there, and where only another form does, whose layer wasn't calculated, the precursor has no rate. A layer is full by our own cut-off on what a further molecule gains, and a missing molecule's site is as it was before the inhibitor came. Further bonds, cross-links and reactions of a molecule's leftover ligands are left out, and only a few sorts of loss were searched. A form that has given off a by-product is assumed not to return, though on a hydroxylated oxide it might, by taking a neighbouring OH's proton.", "the_inhibitor's_fate": {"Ru(0001)": {"note": "These leave out a possible way of decomposing, which wasn't searched.", "r²SCAN+rVV10": ["thins or decomposes", "thins or decomposes", "thins or decomposes"], "rev-vdW-DF2": ["thins or decomposes", "thins or decomposes", "thins or decomposes"], "optB88-vdW": ["thins or decomposes", "thins or decomposes", "thins or decomposes"]}, "Si₃N₄": {"r²SCAN+rVV10": ["reacts too slowly to stay", "reacts too slowly to stay", "reacts too slowly to stay"], "rev-vdW-DF2": ["reacts too slowly to stay", "reacts too slowly to stay", "reacts too slowly to stay"], "optB88-vdW": ["reacts too slowly to stay", "reacts too slowly to stay", "reacts too slowly to stay"], "HSE06-D3(BJ)": ["reacts too slowly to stay", "reacts too slowly to stay", "reacts too slowly to stay"], "ωB97M-V": ["reacts too slowly to stay", "reacts too slowly to stay", "reacts too slowly to stay"]}}, "log10_of_the_precursor's_uptake_on_Ru(0001)_over_that_on_Si₃N₄": {"without the inhibitor": {"r²SCAN+rVV10": [14.2, 13.0, 12.1], "rev-vdW-DF2": [16.0, 14.4, 13.3], "optB88-vdW": [10.5, 10.0, 9.6], "spread": [5.5, 4.4, 3.7]}}, "at_250_C": {"the inhibitor": "By r²SCAN+rVV10, on Ru(0001) the inhibitor thins or decomposes, and on Si₃N₄ it reacts too slowly to stay. On Ru(0001) heat breaks up a better-held molecule of the layer in very roughly 10^-11 s (C₅H₁₄NSi* → CH₂* + C₄H₁₂NSi*, -0.7 eV), though its fragments may rejoin. What that leaves can differ from the calculated gap. On Ru(0001) H₂ removes a better-held molecule of the layer in about 10^-3 s (C₅H₁₄NSi* + H₂ → SiMe₃(NMe₂) + H*, +0.6 eV), which may only thin it, as it's crowded. What that leaves can differ from the calculated gap.", "without the inhibitor": "By r²SCAN+rVV10, on Ru(0001) the precursor binds by 4.9 eV and stays, and is assumed to be taken up at every collision, which is an upper limit, as any barrier on its way in is left out. On Ru(0001) its bound state already has a bond far longer than in the gas, and so is partly reacted. On Si₃N₄ the precursor is taken up by reacting (N–H* + Ru(acac)₃ → N–Ru(acac)₂* + Hacac), at about 10^-9 s⁻¹. Its calculated uptake is at least tenfold faster on Ru(0001) by all 3 methods."}}, "run_times": {"about": "Measured hours of all the calculations that this pair draws on, most of which other records share. A card is a GPU.", "programs": ["dft", "dft", "PET-MAD-S 1.6.0", "dft-python", "simple-dftd3 1.7"], "r²SCAN+rVV10": {"core_hours": 6611.63}, "rev-vdW-DF2": {"core_hours": 231.37}, "optB88-vdW": {"core_hours": 269.69}, "HSE06-D3(BJ)": {"core_hours": 90.26, "card_hours": 0.03}, "ωB97M-V": {"core_hours": 55.25, "card_hours": 0.05}, "searches, and other runs": {"core_hours": 759.02, "card_hours": 0.21}}}